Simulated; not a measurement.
{"series": "Ions by the loss of PH3 from M(PH3), in the gas", "what_changes": "the central atom, M", "about": "These values are gathered from the members' own records, and the series may have further members that aren't given here. A pair of members is compared in the methods that have both. The methods disagree on it if two put it in opposite orders, each by more than any stated margin, and it's otherwise too close to tell if one is within that margin. Signs are counted likewise. A percentage is null where the mean size is within the margin. Agreement between methods doesn't show that they're right.", "quantities": [{"quantity": "the threshold at 0 K of dissociative ionisation, in eV", "methods_and_checks": ["A threshold is the least energy that an electron has to bring for the parts at rest, with no barrier or resonance calculated, and a negative one means that the step gives out energy. Single points in PySCF, in a triple-zeta basis with diffuse functions (quadruple zeta for CCSD(T)), on ωB97X-D3(BJ) structures, with a shared spin–orbit shift and, unless the value is vertical, zero-point energy. A member may never have been made. Each ion has the lowest form that any start reached. Other isomers weren't searched for, and may lie lower. The check that follows covers only the members that are marked as within it. On 16 measured thresholds of dissociative ionisation (of halomethanes, three hydrides and three carbonyls), ωB97M-V is off by a mean of 0.25 eV (2.1%), which passes the limit of 3% that was set beforehand, as do its trends."], "members": [{"member": "e⁻ + Mo(PH3) → Mo⁺ + PH3 + 2 e⁻", "note": "One start of Mo(PH3) rearranged or fell apart, and ended 0.1 eV lower in the search's def2-SVP. The values are for the intact form.", "ωB97M-V": 7.04, "PBE0-D3(BJ)": 7.42, "r²SCAN-D4": 7.67, "B2GP-PLYP-D3(BJ)": 7.22, "CCSD(T)": 7.23}, {"member": "e⁻ + W(PH3) → W⁺ + PH3 + 2 e⁻", "note": "The methods disagree on the spin of W(PH3): the septet is lower in PBE0-D3(BJ) and r²SCAN-D4, by up to 0.36 eV. The relaxed W(PH3) is taken as the quintet in every method.", "ωB97M-V": 8.55, "PBE0-D3(BJ)": 8.49, "r²SCAN-D4": 8.48, "B2GP-PLYP-D3(BJ)": 8.59, "CCSD(T)": 8.5}, {"member": "e⁻ + Ru(PH3) → Ru⁺ + PH3 + 2 e⁻", "note": "One start of Ru(PH3) rearranged or fell apart, and ended 0.2 eV lower in the search's def2-SVP. The values are for the intact form. One determinant may give only part of the spin–orbit lowering of the free Ru⁺, so thresholds that produce it may be too high.", "ωB97M-V": 8.14, "PBE0-D3(BJ)": 8.4, "r²SCAN-D4": 8.64, "B2GP-PLYP-D3(BJ)": 8.4, "CCSD(T)": 8.36}, {"member": "e⁻ + Rh(PH3) → Rh⁺ + PH3 + 2 e⁻", "note": "One determinant may give only part of the spin–orbit lowering of the free Rh⁺, so thresholds that produce it may be too high.", "ωB97M-V": 9.01, "PBE0-D3(BJ)": 9.33, "r²SCAN-D4": 9.6, "B2GP-PLYP-D3(BJ)": 9.41, "CCSD(T)": 9.27}, {"member": "e⁻ + Ir(PH3) → Ir⁺ + PH3 + 2 e⁻", "note": "The methods disagree on the spin of Ir⁺: the triplet is lower in ωB97M-V, by up to 0.13 eV. The relaxed Ir⁺ is taken as the quintet in every method.", "ωB97M-V": 10.81, "PBE0-D3(BJ)": 10.96, "r²SCAN-D4": 11.12, "B2GP-PLYP-D3(BJ)": 11.13, "CCSD(T)": 10.85}, {"member": "e⁻ + Ni(PH3) → Ni⁺ + PH3 + 2 e⁻", "note": "ωB97M-V is 0.64 eV from CCSD(T) for this value, so the main value is unsure. CCSD(T) is unsure, since its triples move it by 1.19 eV for this value.", "ωB97M-V": 8.26, "PBE0-D3(BJ)": 8.54, "r²SCAN-D4": 9.48, "B2GP-PLYP-D3(BJ)": 9.68, "CCSD(T)": 8.9}, {"member": "e⁻ + Cu(PH3) → Cu⁺ + PH3 + 2 e⁻", "ωB97M-V": 8.11, "PBE0-D3(BJ)": 8.48, "r²SCAN-D4": 9.04, "B2GP-PLYP-D3(BJ)": 8.32, "CCSD(T)": 8.22}, {"member": "e⁻ + Ag(PH3) → Ag⁺ + PH3 + 2 e⁻", "ωB97M-V": 7.43, "PBE0-D3(BJ)": 7.85, "r²SCAN-D4": 8.11, "B2GP-PLYP-D3(BJ)": 7.77, "CCSD(T)": 7.74}, {"member": "e⁻ + Au(PH3) → Au⁺ + PH3 + 2 e⁻", "note": "ωB97M-V is 0.39 eV from CCSD(T) for this value, so the main value is unsure.", "ωB97M-V": 9.63, "PBE0-D3(BJ)": 10.2, "r²SCAN-D4": 10.78, "B2GP-PLYP-D3(BJ)": 10.15, "CCSD(T)": 10.02}, {"member": "e⁻ + B(PH3) → B⁺ + PH3 + 2 e⁻", "note": "The methods disagree on the spin of B(PH3): the quartet is lower in r²SCAN-D4, by up to 0.05 eV. The relaxed B(PH3) is taken as the doublet in every method.", "ωB97M-V": 8.63, "PBE0-D3(BJ)": 9.34, "r²SCAN-D4": 9.51, "B2GP-PLYP-D3(BJ)": 8.86, "CCSD(T)": 8.61}, {"member": "e⁻ + Al(PH3) → Al⁺ + PH3 + 2 e⁻", "ωB97M-V": 5.89, "PBE0-D3(BJ)": 6.53, "r²SCAN-D4": 6.62, "B2GP-PLYP-D3(BJ)": 6.19, "CCSD(T)": 6.23}, {"member": "e⁻ + Ga(PH3) → Ga⁺ + PH3 + 2 e⁻", "ωB97M-V": 6.05, "PBE0-D3(BJ)": 6.37, "r²SCAN-D4": 6.54, "B2GP-PLYP-D3(BJ)": 6.2, "CCSD(T)": 6.13}, {"member": "e⁻ + In(PH3) → In⁺ + PH3 + 2 e⁻", "ωB97M-V": 5.77, "PBE0-D3(BJ)": 5.99, "r²SCAN-D4": 6.11, "B2GP-PLYP-D3(BJ)": 5.87, "CCSD(T)": 5.78}], "agreement": {"margin": 0.05, "all methods": {"on_each_member's_sign": {"agree": 13, "disagree": 0}, "on_each_pair's_order": {"agree": 70, "disagree": 7, "too_close_to_tell": 1}}, "PBE0-D3(BJ) against ωB97M-V": {"on_each_member's_sign": {"agree": 13, "disagree": 0}, "on_each_pair's_order": {"agree": 73, "disagree": 1, "too_close_to_tell": 4}, "mean_difference": 0.352, "mean_absolute_difference_as_percent_of_the_mean_size": 4.5, "mean_absolute_difference_in_changes_between_members_as_percent_of_their_mean_size": 13.5}, "r²SCAN-D4 against ωB97M-V": {"on_each_member's_sign": {"agree": 13, "disagree": 0}, "on_each_pair's_order": {"agree": 72, "disagree": 4, "too_close_to_tell": 2}, "mean_difference": 0.645, "mean_absolute_difference_as_percent_of_the_mean_size": 8.2, "mean_absolute_difference_in_changes_between_members_as_percent_of_their_mean_size": 23.6}, "B2GP-PLYP-D3(BJ) against ωB97M-V": {"on_each_member's_sign": {"agree": 13, "disagree": 0}, "on_each_pair's_order": {"agree": 73, "disagree": 3, "too_close_to_tell": 2}, "mean_difference": 0.344, "mean_absolute_difference_as_percent_of_the_mean_size": 4.3, "mean_absolute_difference_in_changes_between_members_as_percent_of_their_mean_size": 17.9}, "CCSD(T) against ωB97M-V": {"on_each_member's_sign": {"agree": 13, "disagree": 0}, "on_each_pair's_order": {"agree": 74, "disagree": 3, "too_close_to_tell": 1}, "mean_difference": 0.194, "mean_absolute_difference_as_percent_of_the_mean_size": 2.6, "mean_absolute_difference_in_changes_between_members_as_percent_of_their_mean_size": 12.9}}}, {"quantity": "the threshold at 0 K of dissociative attachment, with the electron on what remains, in eV", "methods_and_checks": ["A threshold is the least energy that an electron has to bring for the parts at rest, with no barrier or resonance calculated, and a negative one means that the step gives out energy. Single points in PySCF, in a triple-zeta basis with diffuse functions (quadruple zeta for CCSD(T)), on ωB97X-D3(BJ) structures, with a shared spin–orbit shift and, unless the value is vertical, zero-point energy. A member may never have been made. Each ion has the lowest form that any start reached. Other isomers weren't searched for, and may lie lower. Thresholds of attachment aren't checked against measurements."], "members": [{"member": "e⁻ + Mo(PH3) → Mo⁻ + PH3", "note": "One start of Mo(PH3) rearranged or fell apart, and ended 0.1 eV lower in the search's def2-SVP. The values are for the intact form.", "ωB97M-V": -0.5, "PBE0-D3(BJ)": -0.12, "r²SCAN-D4": -0.13, "B2GP-PLYP-D3(BJ)": -0.32, "CCSD(T)": -0.56}, {"member": "e⁻ + W(PH3) → W⁻ + PH3", "note": "The methods disagree on the spin of W(PH3): the septet is lower in PBE0-D3(BJ) and r²SCAN-D4, by up to 0.36 eV. The relaxed W(PH3) is taken as the quintet in every method. The spin–orbit shift, which is only rough for a transition metal's ions, is 0.37 eV for this value.", "ωB97M-V": -0.09, "PBE0-D3(BJ)": -0.08, "r²SCAN-D4": -0.13, "B2GP-PLYP-D3(BJ)": 0.05, "CCSD(T)": -0.23}, {"member": "e⁻ + Ru(PH3) → Ru⁻ + PH3", "note": "One start of Ru(PH3) rearranged or fell apart, and ended 0.2 eV lower in the search's def2-SVP. The values are for the intact form. One determinant may give only part of the spin–orbit lowering of the free Ru⁻, so thresholds that produce it may be too high.", "ωB97M-V": 0.31, "PBE0-D3(BJ)": 0.31, "r²SCAN-D4": 0.28, "B2GP-PLYP-D3(BJ)": 0.38, "CCSD(T)": 0.12}, {"member": "e⁻ + Rh(PH3) → Rh⁻ + PH3", "note": "One determinant may give only part of the spin–orbit lowering of the free Rh⁻, so thresholds that produce it may be too high.", "ωB97M-V": 0.9, "PBE0-D3(BJ)": 0.89, "r²SCAN-D4": 0.89, "B2GP-PLYP-D3(BJ)": 1.04, "CCSD(T)": 0.7}, {"member": "e⁻ + Ir(PH3) → Ir⁻ + PH3", "ωB97M-V": 0.56, "PBE0-D3(BJ)": 0.69, "r²SCAN-D4": 0.69, "B2GP-PLYP-D3(BJ)": 0.82, "CCSD(T)": 0.52}, {"member": "e⁻ + Ni(PH3) → Ni⁻ + PH3", "note": "ωB97M-V is 0.44 eV from CCSD(T) for this value, so the main value is unsure. CCSD(T) is unsure, since its triples move it by 0.74 eV for this value. Its own record has more doubts.", "ωB97M-V": -0.31, "PBE0-D3(BJ)": -0.29, "r²SCAN-D4": 0.22, "B2GP-PLYP-D3(BJ)": 1.04, "CCSD(T)": 0.13}, {"member": "e⁻ + Cu(PH3) → Cu⁻ + PH3", "ωB97M-V": -0.67, "PBE0-D3(BJ)": -0.6, "r²SCAN-D4": -0.48, "B2GP-PLYP-D3(BJ)": -0.57, "CCSD(T)": -0.75}, {"member": "e⁻ + Ag(PH3) → Ag⁻ + PH3", "ωB97M-V": -0.92, "PBE0-D3(BJ)": -0.9, "r²SCAN-D4": -0.9, "B2GP-PLYP-D3(BJ)": -0.93, "CCSD(T)": -1.1}, {"member": "e⁻ + Au(PH3) → Au⁻ + PH3", "ωB97M-V": -1.15, "PBE0-D3(BJ)": -1.13, "r²SCAN-D4": -1.09, "B2GP-PLYP-D3(BJ)": -1.23, "CCSD(T)": -1.42}, {"member": "e⁻ + B(PH3) → B⁻ + PH3", "note": "The methods disagree on the spin of B(PH3): the quartet is lower in r²SCAN-D4, by up to 0.05 eV. The relaxed B(PH3) is taken as the doublet in every method.", "ωB97M-V": 0.06, "PBE0-D3(BJ)": 0.23, "r²SCAN-D4": 0.18, "B2GP-PLYP-D3(BJ)": 0.18, "CCSD(T)": 0.12}, {"member": "e⁻ + Al(PH3) → Al⁻ + PH3", "ωB97M-V": -0.08, "PBE0-D3(BJ)": -0.06, "r²SCAN-D4": -0.13, "B2GP-PLYP-D3(BJ)": 0.01, "CCSD(T)": -0.17}, {"member": "e⁻ + Ga(PH3) → Ga⁻ + PH3", "note": "One determinant may give only part of the spin–orbit lowering of the free Ga⁻, so thresholds that produce it may be too high.", "ωB97M-V": -0.04, "PBE0-D3(BJ)": 0.0, "r²SCAN-D4": -0.04, "B2GP-PLYP-D3(BJ)": 0.08, "CCSD(T)": -0.1}, {"member": "e⁻ + In(PH3) → In⁻ + PH3", "note": "One determinant may give only part of the spin–orbit lowering of the free In⁻, so thresholds that produce it may be too high.", "ωB97M-V": -0.23, "PBE0-D3(BJ)": -0.21, "r²SCAN-D4": -0.25, "B2GP-PLYP-D3(BJ)": -0.09, "CCSD(T)": -0.27}], "agreement": {"margin": 0.05, "all methods": {"on_each_member's_sign": {"agree": 9, "disagree": 2, "too_close_to_tell": 2}, "on_each_pair's_order": {"agree": 61, "disagree": 9, "too_close_to_tell": 8}}, "PBE0-D3(BJ) against ωB97M-V": {"on_each_member's_sign": {"agree": 12, "disagree": 0, "too_close_to_tell": 1}, "on_each_pair's_order": {"agree": 72, "disagree": 2, "too_close_to_tell": 4}, "mean_difference": 0.0685, "mean_absolute_difference_as_percent_of_the_mean_size": 15.6, "mean_absolute_difference_in_changes_between_members_as_percent_of_their_mean_size": 14.9}, "r²SCAN-D4 against ωB97M-V": {"on_each_member's_sign": {"agree": 11, "disagree": 1, "too_close_to_tell": 1}, "on_each_pair's_order": {"agree": 67, "disagree": 5, "too_close_to_tell": 6}, "mean_difference": 0.0977, "mean_absolute_difference_as_percent_of_the_mean_size": 27.0, "mean_absolute_difference_in_changes_between_members_as_percent_of_their_mean_size": 27.6}, "B2GP-PLYP-D3(BJ) against ωB97M-V": {"on_each_member's_sign": {"agree": 9, "disagree": 1, "too_close_to_tell": 3}, "on_each_pair's_order": {"agree": 67, "disagree": 7, "too_close_to_tell": 4}, "mean_difference": 0.202, "mean_absolute_difference_as_percent_of_the_mean_size": 48.1, "mean_absolute_difference_in_changes_between_members_as_percent_of_their_mean_size": 40.9}, "CCSD(T) against ωB97M-V": {"on_each_member's_sign": {"agree": 11, "disagree": 1, "too_close_to_tell": 1}, "on_each_pair's_order": {"agree": 67, "disagree": 4, "too_close_to_tell": 7}, "mean_difference": -0.0654, "mean_absolute_difference_as_percent_of_the_mean_size": 31.8, "mean_absolute_difference_in_changes_between_members_as_percent_of_their_mean_size": 26.0}}}]}